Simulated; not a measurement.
{"formula": "KOH", "space_group": "P2_1/c", "property": "surface energy and band edges", "of": {"face": "(1 0 0)", "termination": "H, with O at 0.75 Å beneath it as cut"}, "method": {"name": "r²SCAN on a slab, with HSE06 for the band edges that are marked so", "program": "dft", "known_error": "In our tests on ten faces, ionisation energies were on average 0.4 eV off in HSE06 and 0.8 in r²SCAN, and up to 1.1 and 1.7 too low (MgO), and seven faces' affinities 0.3 and 0.4 eV off on average, and up to 0.9 and 1.2; the surface energy is untested."}, "notes": ["The slab is bare and stoichiometric. A learned potential (PET-OMat) chose its cut and starting positions, from which r²SCAN relaxed it, with its middle held. A reconstruction may have been missed.", "The remaining notes are on the crystal's structure and ground state.", "The gap in r²SCAN is typically 20 to 30% too narrow, by our tests."], "caution": "Some of these results are doubtful; see the notes after them.", "values": {"surface_energy_J_per_m2": 0.13, "ionisation_energy_eV": 3.92, "electron_affinity_eV": -0.64, "ionisation_energy_hse06_eV": 4.7, "electron_affinity_hse06_eV": -0.9, "tensile_surface_stress_averaged_over_directions_N_per_m": 0.2, "outer_atoms_move_out_from_slab_middle_A": {"H": 0.13}}, "structure": {"cell": {"a": 5.607, "b": 3.966, "c": 7.843, "beta": 110.81}, "sites": [["K", "4e", 0.2202, 0.2486, 0.4307], ["O", "4e", 0.2889, 0.7309, 0.1992], ["H", "4e", 0.4319, 0.6128, 0.733]], "relaxed_in": "r²SCAN", "starting_structure": "a measured one, of the deuterated compound, from the Crystallography Open Database", "slab": {"atoms": 36, "thickness_A": 15.7, "surface_cell": {"a": 3.97, "b": 7.84, "gamma": 90.0}}}, "ground_state": {"method": "r²SCAN", "program": "dft", "energy_above_hull_meV_per_atom": 0, "magnetic_order": "none"}, "notes_on_the_results": {"notes": ["The face is weakly bound and r²SCAN lacks long-range dispersion forces, so its surface energy may be too low.", "The slab's lowest empty level lies 1.2 eV below the crystal's conduction band. It isn't counted as a state of the face, since it is bound by under 0.7 eV, if at all, and so probably spreads into the vacuum.", "The cut breaks only long contacts and hydrogen bonds, 25.7 K–O (3.21 to 3.26 Å) and 12.9 H···O (2.00 Å) per nm², for the two new faces together."]}, "run_times": {"this_property": ["The learned potential PET-OMat, first guess at the structure, which DFT may not use (12 atoms): 13 s on 4 vCPUs (AMD EPYC).", "The learned potential PET-OMat, screening and relaxations of candidate slabs, 3 runs (at most 128 atoms): from 84 s (1 face) to 6.4 min (15 faces) on 16 vCPUs (AMD EPYC), summing to 9.4 min.", "r²SCAN relaxation in a fixed cell, 6 runs (cell with vacuum): from 9 s (24 atoms, 15 k-points, 5 steps) to 20 s (48 atoms, 6 k-points, 5 steps) on 16 vCPUs (AMD EPYC), summing to 87 s.", "r²SCAN single point, 7 runs: from 7 s (12 atoms, 90 k-points) to 21 s (24 atoms, 24 k-points, cell with vacuum) on 4 vCPUs (AMD EPYC), summing to 97 s.", "r²SCAN single point, 5 runs (cell with vacuum): from 8 s (48 atoms, 4 k-points) to 19 s (72 atoms, 9 k-points) on 16 vCPUs (AMD EPYC), summing to 63 s.", "r²SCAN single point with band energies, 3 runs (cell with vacuum): from 26 s (36 atoms, 18 k-points, bands at 26 k-points) to 39 s (36 atoms, 24 k-points, bands at 33 k-points) on 16 vCPUs (AMD EPYC), summing to 1.7 min.", "r²SCAN single point with band energies, 2 runs (12 atoms, bands at 1 k-point): 5 s (36 k-points) and 5 s (50 k-points) on 4 vCPUs (AMD EPYC).", "HSE06 single point with band energies (12 atoms, 36 k-points, bands at 1 k-point): 8 s on 16 vCPUs (AMD EPYC).", "HSE06 single point, 3 runs (cell with vacuum): from 21 s (24 atoms, 8 k-points) to 40 s (48 atoms, 4 k-points) on 16 vCPUs (AMD EPYC), summing to 91 s.", "Together these used 4.2 vCPU-hours.", "These runs were for 3 cuts of its faces together."]}}